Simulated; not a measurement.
{"formula": "Mn3RuN", "space_group": "Pmmm", "property": "magnetocrystalline anisotropy and orbital moments", "method": {"name": "r²SCAN with spin–orbit coupling, in the projected form, by second variation, summed by tetrahedra, without the spins' canting", "program": "dft", "known_error": "On 20 ferromagnetic metals in our tests, given their measured structures and orders, it had the measured easy direction for 16 and the anisotropy constant within a factor of two for 10, but another order can reverse its sign. r²SCAN has no unique form for spins that can tilt. On 60 random magnets with small cells, in the DFT code but with smearing, older PAW data and coarser k-meshes, the spin–orbit part in its multicollinear form, which we trust less, differed from the projected form's by a median of 21%, and had the other sign for 6."}, "notes": ["The anisotropy is for 0 K, and includes the dipolar energy. We haven't tested the orbital moments against measurements.", "The remaining notes are on the crystal's structure and ground state.", "r²SCAN can give a metal moments that are too large, or that the real one lacks, and can choose the wrong order.", "r²SCAN's large moments on Mn made several metals' volumes over 5% too large in our tests."], "caution": "The crystal's structure or ground state is in some doubt; see the notes after the results.", "values": {"anisotropy_constant_MJ_per_m3": 3.92, "anisotropy_energy_meV_per_magnetic_atom": 0.48, "easy_axis": "a", "hard_axis": "b", "direction_is_clear_of_the_k_point_error": true, "orbital_moments_μB": {"spins along a": {"Mn1": 0.013, "Mn2": 0.017}, "spins along c": {"Mn1": 0.002, "Mn2": 0.015}}}, "structure": {"cell": {"a": 2.772, "b": 3.886, "c": 5.501}, "sites": [["Mn", "1a", 0, 0, 0], ["Mn", "2t", 0.5, 0.5, 0.2682], ["Ru", "1c", 0, 0, 0.5], ["N", "1e", 0, 0.5, 0]], "relaxed_in": "r²SCAN", "starting_structure": "a calculated one from the Alexandria database"}, "ground_state": {"method": "r²SCAN", "program": "dft", "energy_above_hull_meV_per_atom": 61, "magnetic_order": "antiferromagnetic"}, "notes_on_the_results": {"notes": ["In the calculated order, spins are opposed in all of the Mn2–Mn2 pairs at 2.55 Å and in all of the Mn1–Mn1 pairs at 2.77 Å. An element's sites are numbered as they come in the structure. The real crystal's pattern can be another.", "Spin–orbit coupling is added to the collinear state by second variation. In r²SCAN the spin moments within atomic spheres are Mn1 ±3.00, Mn2 ±3.07, N ±0.04 μB.", "The easiest direction is a. Spins along c cost 0.48 meV per magnetic atom more, and along b, the hardest, 0.73. The barrier between the first two is K = 3.92 MJ/m³, to within about 0.04 from the k-points and how they are summed.", "In meV per magnetic atom, the energy along c less that along a is made of +0.53 from spin–orbit coupling in second variation with smearing, +0.01 from removing the smearing and −0.05 from the dipolar fields between the atoms (without a sample's shape). Half the change in each element's spin–orbit energy is Mn +0.08, Ru +0.43, N +0.00. That splits what two elements cause together equally between them, and would add up to the first part if second order were exact.", "Orbital moments are means over a site's atoms, projected on orthogonalised (Löwdin) atomic orbitals, in second variation, and positive where parallel to the atom's spin.", "The dipolar part is summed over the spin density of the run without spin–orbit coupling. It leaves out each atom's field on itself, taking an atom to be all the points that lie nearest to it.", "In its projected form, r²SCAN sees the spin density only along the direction that is being tested, so a tilt of the spins away from that direction has no exchange field. Symmetry lets the spins cant when they lie along some of these directions. The projected form leaves out the energy of that canting, which can exceed the whole anisotropy, and reverse its sign.", "The finest k-mesh has 3,072 points. The directions' energies are summed on it by tetrahedra, which have no smearing but converge more slowly with the k-mesh. The density, the spin and orbital moments and the elements' shares have a Gaussian smearing of 0.1 eV. The PAW data and the cutoff, of 561 eV, are the defaults of the DFT code.", "The remaining notes are on the crystal's structure and ground state.", "In its magnetic order, a distortion shifts atoms by up to 0.09 Å, which is averaged out in the structure that is given."]}, "run_times": {"this_property": ["r²SCAN single point (10 atoms, 384 k-points, spin-polarised): 44 s on 4 vCPUs (Intel Xeon).", "NumPy and SciPy, dipolar sum over the spin density: 3 s on 4 vCPUs (Intel Xeon).", "r²SCAN single point with force-theorem magnetic anisotropy, continued from the converged state (10 atoms, 384 k-points, 3,072-point k-mesh for the non-self-consistent bands, spin-polarised): 5.6 min on 4 vCPUs (Intel Xeon).", "Together these used 25 vCPU-minutes."]}}